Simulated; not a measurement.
{"formula": "Ca4PdAg", "space_group": "C2/c", "property": "optical response and colour of a metal", "method": {"name": "r²SCAN", "program": "dft", "known_error": "In our tests on 21 metals, its reflectance near 633 nm missed the measured one by 4 percentage points in the median, but by 19 to 28 in copper, TiN and AuAl₂, and in an earlier test by 38 in VN."}, "notes": ["The spectrum is that of independent particles, without local fields or spin–orbit coupling. The free electrons' damping isn't calculated, but taken as 0.1 eV. The transitions between bands are smeared by 0.1 eV, and their lifetimes, which would smooth peaks and dips, are left out.", "A reflectance is a flat surface's at normal incidence, and the colour is that of its mirror reflection in daylight. They and ε are means over polarisations. The film is free-standing and has that mean ε, and the sunlight is AM1.5G. The sphere is far smaller than the wavelength, and a value for a range is a mean over photon energy.", "The lowest plasmon is taken as the first energy at which ε₁ rises through zero with an ε₂ under 2, or under 5 if that zero is sharp. The strongest peak of energy loss can lie far higher. Over 8 eV ε₁ often grazes zero, so the plasmon can be many eV wide, and another zero could have counted. Its energy hasn't been tested against measurement."], "values": {"unscreened_plasma_energy_of_free_electrons_eV": 3.13, "least_unscreened_plasma_energy_over_polarisations_eV": 2.68, "polarisation_of_plasmon_and_onset": "in the direction in which the crystal conducts best", "lowest_plasmon_eV": 9.42, "interband_onset_eV": null, "reflectance_percent": {"450 nm": 53, "550 nm": 73, "633 nm": 74, "650 nm": 75}, "permittivity_at_633_nm": {"ε1": -10, "ε2": 6.3}, "interband_ε2": {"0.5 eV": 90, "0.75 eV": 52, "1 eV": 28, "1.25 eV": 19, "1.5 eV": 13, "2 eV": 5.8, "3 eV": 2.9, "5 eV": 2.8}, "plasmonic_quality_−ε1/ε2_at_633_nm": 1.6, "colour_CIELAB": {"L*": 88, "a*": -5, "b*": 16, "C*": 16}, "sunlight_absorbed_by_an_opaque_piece_percent": 29, "daylight_through_a_10_nm_film_percent": 57, "width_of_hyperbolic_range_eV": 0.0, "absorption_of_a_small_sphere_in_water_um2_per_um3": {"400 to 700 nm": 57, "700 to 1350 nm": 5.1}, "mean_interband_ε2_from_800_to_2500_nm": 36}, "structure": {"cell": {"a": 9.466, "b": 13.82, "c": 6.685, "beta": 123.76}, "sites": [["Ca", "8f", 0.1218, 0.1764, 0.0951], ["Ca", "8f", 0.2049, 0.4398, 0.2736], ["Pd", "4e", 0, 0.0021, 0.25], ["Ag", "4e", 0, 0.6358, 0.25]], "relaxed_in": "r²SCAN", "starting_structure": "a guess, made by putting other elements into a known structure and scaling its cell"}, "ground_state": {"method": "r²SCAN", "program": "dft", "energy_above_hull_meV_per_atom": 31, "magnetic_order": "none"}, "notes_on_the_results": {"notes": ["The free electrons' plasma energy is 3.13 eV (3.7 at 49° from c, 2.9 at 15° from a and 2.7 along b). The plasmon is given for light polarised in the direction in which the crystal conducts best. That polarisation's ε₁ first rises through zero at 3.78 eV, but with an ε₂ of 3.2 that is too damped to count as a plasmon. With such a loss a zero counts only if its width is under a fifth of its energy, and this one's width is more than that energy. The lowest zero that is sharp, or has little loss, is the plasmon at 9.42 eV.", "Up to 8 eV, the mean ε₂ of the transitions between bands has a local peak of 3.4 at 3.9 eV. For light polarised in the direction in which the crystal conducts best, the ε₂ of the transitions between bands is already over 1 at 0.3 eV, the lowest energy that is looked at, so no onset is given. A clear window, in which it stays under 1 just above the plasmon, is looked for only where the plasmon lies under 5 eV.", "At 633 nm, depending on the polarisation, the reflectance runs from 71 to 77%, a contrast of 6 points.", "Between 0.5 and 5 eV, a small sphere of it in water absorbs with its most prominent peak at 2.66 eV, where its cross-section for each volume is 106 μm² per μm³ and ε is −3.8 + 2.6i for the polarisation that absorbs most. The sphere's plasmon needs ε₁ near −3.5 and a small ε₂.", "From 3.45 eV to 4.25 eV, ε₁ is negative for one polarisation and positive for another, and that is the widest of several such stretches. But to count as hyperbolic it has to be larger in size than ε₂ in both, and no such range is 0.05 eV wide. Within that stretch it comes nearest at 3.92 eV, where ε is −0.93 + 3.9i along b and 0.22 + 3.7i at 58° from a."]}, "run_times": {"this_property": ["r²SCAN single point with independent-particle optics (12 atoms, 160 k-points, 228 bands, k·p interpolation between the k-points): 1.8 min on 16 vCPUs (Intel Xeon)."]}}